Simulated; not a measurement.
{"formula": "Cs2OsI2Cl4", "space_group": "I4/mmm", "property": "magnetic ordering temperature, exchange couplings and magnons", "method": {"name": "r²SCAN+rVV10 fit to collinear orders' energies, with a classical Monte Carlo", "program": "The DFT code and UppASD 6.0.2", "known_error": "On insulators in our tests, it came within a quarter of the measured ordering temperature for 8 of 17, and was mostly too high."}, "notes": ["These values belong to the calculated collinear order, which may well not be the real one, and another order would have others.", "The couplings are from the energies of collinear orders, with the relaxed crystal held. 10 runs were made, in cells of up to 36 atoms. The k-meshes have 16 to 36 points. The order's distortion, which is averaged out of the structure, is left out of these runs too. It lowers the calculated order, so the model can understate that order's stability and its ordering temperature.", "The Curie–Weiss temperature is much rougher than an ordering temperature, and can have the wrong sign where couplings compete.", "With the same couplings, quantum spins S would have mean-field and Curie–Weiss temperatures (S + 1)/S times as large as these classical ones.", "The values leave out spin–orbit coupling.", "The remaining notes are on the crystal's structure and ground state.", "Without a U, the gap in r²SCAN+rVV10 of a compound with moments on an open d shell can be several times too narrow.", "The magnetic orders were compared without spin–orbit coupling, which is strong on Os, and can change which is lowest.", "r²SCAN+rVV10 can choose the wrong magnetic order, or give one to a crystal that really has none."], "caution": "Some of these results are doubtful; see the notes after them.", "structure": {"cell": {"a": 7.795, "c": 9.714}, "sites": [["Cs", "4d", 0, 0.5, 0.25], ["Os", "2a", 0, 0, 0], ["I", "4e", 0, 0, 0.2785], ["Cl", "8h", 0.2126, 0.2126, 0]], "relaxed_in": "r²SCAN+rVV10", "starting_structure": "a calculated one from the Alexandria database"}, "values": {"neel_temperature_K": null}, "ground_state": {"method": "r²SCAN+rVV10", "program": "dft", "energy_above_hull_meV_per_atom": 28, "magnetic_order": "antiferromagnetic", "kind_of_order_is_decided_in_this_method": false}, "notes_on_the_results": {"notes": ["Those differ slightly, which adds to the error of any difference between the runs, and can by itself fail a check.", "The fit is too poor for any of the figures below to be given as a value. Such a misfit comes from couplings of more than two spins, from orbitals that are filled differently in different orders, or from longer couplings than could be fitted.", "They are fitted to E = −Σ J e·e over pairs of unit vectors, so a positive J favours parallel spins. There are 2 couplings, out to 7.8 Å, which take in those of longer bonds. Of the couplings, 1 is too small to tell from none, and taken as none. The fit misses the energies by 18 meV per spin, where those energies span 67 meV per spin. The spins are Os 2.0 μB, by the orders' net moments.", "The chief couplings in meV, each with the first atom's number of such neighbours and how their spins lie: Os–Os +3.64 (8 at 7.35 Å, half opposed).", "All of one atom's couplings add up to: Os 0.00 meV. In such a sum each counts as positive where it favours this order. In the model, parallel spins lie 15 meV per spin below this order, with the structure held.", "Cooled in UppASD, the model ends in another collinear order, 15 meV per spin below this order. In that state the Os–Os pairs at 7.35 Å that are opposed in this order have a mean cosine of +1.00. The gain is under twice what the fit misses its own energies by, so it doesn't show which state is really lower.", "In a classical Monte Carlo (UppASD) the cooled state orders at 87 K, against 113 K in mean field. That state isn't the collinear order that was calculated. The Curie–Weiss temperature is +113 K for these classical spins.", "The remaining notes are on the crystal's structure and ground state.", "The magnetic order is undecided, since the lowest states are too close to rank with confidence. The spins lie 7.3 Å or more apart and hardly couple, so they would be paramagnetic at all but the lowest temperatures.", "A distortion to a lower symmetry strains the crystal by up to 0.3%, which is averaged out in the structure that is given.", "By the formula's charges, its Os has four 5d electrons, and in an octahedron spin–orbit coupling usually leaves such an ion with no moment (J = 0). So the real crystal may well have no moments on Os, and no order of them. In our tests K₂OsBr₆ and Ba₂YIrO₆ kept their moments even with the coupling, though both are really non-magnetic (Warzanowski et al., doi:10.1103/PhysRevB.108.125120, 2023; and Hammerath et al., arXiv:1707.06027, 2017)."]}, "run_times": {"this_property": ["r²SCAN+rVV10 single point, 8 runs (spin-polarised): from 11 s (18 atoms, 32 k-points) to 46 s (36 atoms, 16 k-points) on 16 vCPUs, summing to 3.2 min.", "r²SCAN+rVV10 single point (18 atoms, 36 k-points, spin-polarised): 20 s on 4 vCPUs (Intel Xeon).", "r²SCAN+rVV10 single point (18 atoms, 36 k-points, spin-polarised): 38 s on 4 vCPUs (Intel Xeon).", "UppASD, classical Heisenberg Monte Carlo temperature scan with the model's ground state (2 spins and 8 couplings per cell, supercells of some thousands of spins): 31 s on 16 vCPUs (AMD EPYC).", "Together these used 64 vCPU-minutes."]}}